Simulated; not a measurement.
{"formula": "YPSe2S2", "space_group": "P-1", "property": "orbital make-up of the electronic states", "method": {"name": "r²SCAN+rVV10, with Löwdin's projections of the states", "program": "our DFT code", "known_error": "In our tests on 61 crystals, our DFT code and VASP agreed within 0.05 eV on a centre and 1 point on a share nine times in ten, but another choice of orbitals often changes a share by 10 to 60% of itself, and typically moves a centre by 0.1 eV, or by 0.3 for an early metal's d and 0.7 for a metal's p."}, "notes": ["Our DFT code projects the states on free atoms' orbitals, made orthogonal by Löwdin's method, and our own script averages over energy, so counts and shares are approximate.", "A shell's centre is the mean energy of the middle 80% of its filled states, over all its element's atoms, and its marks are the means around their 10% and 90% points. Its count includes its share of the bonds, so a formally empty shell has one too.", "Energies are from the valence-band top, and states are counted down to −17 eV. A shell may have gaps between its marks, so its centre is a mean and needn't be a level. Weight in a distant band can pull a mark far out, and the centre too.", "The shares of the highest filled and the lowest empty state are means over any states that are degenerate with them. Those within 0.3 eV can differ, since a flatter band nearby can outweigh that state.", "The rest of the states lies in shells that aren't named, such as most elements' outer s, or in no orbital, as between the atoms. Most metals' empty p shells aren't projected on, so their neighbours' counts and shares take in part of that weight.", "The d shell of Y is wide enough to take in part of the neighbours' states, so its weight in the filled states can be too high.", "These states are calculated without spin–orbit coupling, which would split Se 4p.", "The remaining notes are on the crystal's structure and ground state.", "The gap in r²SCAN+rVV10 is typically 20 to 30% too narrow, by our tests."], "caution": "The crystal's structure or ground state is in some doubt; see the notes after the results.", "structure": {"cell": {"a": 6.524, "b": 6.733, "c": 6.853, "alpha": 94, "beta": 87.14, "gamma": 95.16}, "sites": [["Y", "2i", 0.2068, 0.2936, 0.0664], ["P", "2i", 0.3038, 0.7373, 0.7951], ["Se", "2i", 0.1081, -0.0202, 0.7451], ["Se", "2i", 0.3777, 0.736, 0.1093], ["S", "2i", 0.1017, 0.4874, 0.7414], ["S", "2i", 0.4393, 0.2526, 0.3778]], "relaxed_in": "r²SCAN+rVV10", "starting_structure": "a calculated one from the Open Quantum Materials Database"}, "values": {"filled_shells": {"Y 4d": {"electrons_per_atom": 1.7, "centre_eV": null, "lower_mark_eV": null, "upper_mark_eV": -0.7}, "P 3p": {"electrons_per_atom": 2.9, "centre_eV": null, "lower_mark_eV": null, "upper_mark_eV": -4.0}, "Se 4p": {"electrons_per_atom": 4.5, "centre_eV": -2.04, "lower_mark_eV": -5.3, "upper_mark_eV": -0.5}, "S 3p": {"electrons_per_atom": 4.5, "centre_eV": -2.41, "lower_mark_eV": -5.6, "upper_mark_eV": -0.6}}, "shares_within_0.3_eV_of_the_valence_band_top_percent": {"Se 4p": 55, "S 3p": 38, "Y 4d": 4, "P 3p": 1, "the rest": 3}, "shares_within_0.3_eV_of_the_conduction_band_bottom_percent": {"Y 4d": 38, "Se 4p": 17, "S 3p": 14, "P 3p": 2, "the rest": 29}, "shares_of_the_highest_filled_state_percent": {"Se 4p": 58, "S 3p": 34, "Y 4d": 4, "P 3p": 1, "the rest": 3}, "shares_of_the_lowest_empty_state_percent": {"Y 4d": 38, "Se 4p": 15, "S 3p": 15, "P 3p": 1, "the rest": 31}}, "ground_state": {"method": "r²SCAN+rVV10", "program": "our DFT code", "energy_above_hull_meV_per_atom": 5, "magnetic_order": "none"}, "notes_on_the_results": {"notes": ["Part of Y 4d lies far down, among the s bands, which pull its lower mark down to −11.6 eV, and can pull its centre too, which comes out at −3.14 eV, so neither is given as a value.", "Part of P 3p lies far down, among the s bands, which pull its lower mark down to −12.9 eV, and can pull its centre too, which comes out at −7.07 eV, so neither is given as a value.", "The remaining notes are on the crystal's structure and ground state.", "The crystal's relaxation moved far from the starting structure."]}, "run_times": {"this_property": ["Our DFT code, r²SCAN+rVV10 single point with density of states (12 atoms, 4×4×4 k-mesh, 648-point k-mesh for the density of states): 45 s on 16 vCPUs (AMD EPYC)."]}}